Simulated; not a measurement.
{"formula": "La2MnScSe5", "space_group": "Cmc2_1", "property": "band gap", "method": {"name": "HSE06, without phonons or spin–orbit coupling", "program": "dft", "known_error": "In our tests HSE06 left no gap in two magnets that are measured to have one of about 1 eV or more."}, "notes": ["The calculation keeps the crystal's symmetry, so it could miss a gap that needs orbitals or charges to order, or atoms to pair.", "The remaining notes are on the crystal's structure and ground state.", "Without a U, r²SCAN can turn an insulating sulfide or selenide with moments into a metal, as r²SCAN did GaV₄S₈ in our tests, though most such metals had no gap in HSE06 either.", "r²SCAN can give a metal moments that are too large, or that the real one lacks, and can choose the wrong order."], "structure": {"cell": {"a": 4.082, "b": 17.519, "c": 12.451}, "sites": [["La", "4a", 0, 0.1147, 0], ["La", "4a", 0, 0.1325, 0.3762], ["Mn", "4a", 0, 0.4443, 0.2381], ["Sc", "4a", 0, 0.2007, 0.6701], ["Se", "4a", 0, 0.0492, 0.6291], ["Se", "4a", 0, 0.2883, 0.0226], ["Se", "4a", 0, 0.3102, 0.3238], ["Se", "4a", 0, 0.3554, 0.6842], ["Se", "4a", 0, 0.4953, 0.9149]], "relaxed_in": "r²SCAN", "starting_structure": "a calculated one from the Alexandria database"}, "values": {"band_gap_eV": 0.0}, "ground_state": {"method": "r²SCAN", "program": "dft", "energy_above_hull_meV_per_atom": 51, "band_gap_eV": 0.0, "magnetic_order": "antiferromagnetic"}, "run_times": {"this_property": ["HSE06 single point with band energies, 2 runs (36 atoms, 6 k-points, bands at 10 k-points, spin-polarised): 5.6 to 7.1 min each on 32 vCPUs (Intel Xeon).", "PBEsol+U single point, 2 runs (36 atoms, 4 k-points, spin-polarised): 34 to 36 s each on 4 vCPUs (Intel Xeon).", "PBEsol+U search for the lowest filling of the orbitals (36 atoms, 4 k-points, spin-polarised, light settings): 74 s on 4 vCPUs (Intel Xeon).", "Together these used 7.0 vCPU-hours."]}}